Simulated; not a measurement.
{"material": "amorphous SiO₂/largely crystalline HfO₂ with an oxide layer of 50% Dy and 50% Li", "family": "dipole layers between amorphous silica and largely crystalline hafnia", "design": {"dopant": "Li", "codopant": "Dy", "share": 50}, "added_cations_1e14_per_cm2": {"Dy": 3.63, "Li": 3.63}, "method": "Learned potentials made this structure. NEP89 quenched the two films, and PET-MAD relaxed them, and then, with every mass set to 25 u, melted the middle of the stack at 5000 K, held it at 3200 K for 4.5 ps, cooled it to 1400 K in 9 ps and then to 100 K, and relaxed it. r²SCAN in our DFT code at 500 eV (PAW, Γ point, dipole correction) then relaxed it for up to 12 steps, towards 0.12 eV/Å. Atoms tagged 0 stayed where the potentials put them, and those tagged 2 moved as one body. The undoped stacks' and crystalline oxides' values were calculated beforehand in our DFT code, with the same PAW files. A threshold shift is the vacuum step of a blank, which is the same stack with a layer of HfO₂, less this stack's. The learned potential is poor for open 4f shells, so it melted Y in place of Dy, and only the DFT relaxation tells the two apart. There Dy is trivalent, with its 4f electrons held in the core, so their levels are left out of the gap.", "check_against_measurements": "This method missed its check: for six elements, differences between mean shifts were 0.32 V off, where 0.25 was allowed and predicting no change gives 0.44. That supports a large change's direction, and not its size. The other quantities are unchecked. Measured with Dy alone, in other stacks: about −0.25 V from a 1 nm cap, of which an unknown share reached the interface (Van Elshocht et al., Journal of Vacuum Science and Technology B 27, 209, 2009). No measured shift was compared for Li.", "limits": "There is no silicon channel, gate metal or fixed charge, and the layer was put at the interface by hand. The potentials have no explicit long-range electrostatics. PET-MAD's energies favour large dipoles more than r²SCAN's do, so it probably exaggerates differences between layers. The slab's free faces can set its gap. The melt's height is fixed by an assumed volume for each oxide, which the added thickness mostly repeats.", "note": "This is one small glass. Its step scatters from glass to glass by 0.6 to 1.2 V, depending on the layer, so only the mean of many is a prediction. A state's shares are as our DFT code divides it among the atoms, and another division would give other shares.", "caution": "Some of these results are doubtful; see the notes after them.", "zero_of_the_shifts": "The blank only adds HfO₂ to HfO₂, which should shift nothing, yet its vacuum step lies 0.26 ± 0.05 V from that of the stack with no layer, for an unknown cause. So the zero of these shifts is unsure by about that much, and those from the blank were mostly more negative than the measured ones.", "threshold_shift_of_all_cells_V": {"mean": -0.614, "standard_error": 0.071, "cells": 128, "mean_from_the_stack_with_no_layer": -0.349}, "r2SCAN": {"vacuum_step_hafnia_less_silica_eV": -1.03, "slab_gap_eV": 4.235, "highest_filled_state_shares": {"O": 0.94, "Si": 0.04, "Hf": 0.0, "Li": 0.01, "Dy": 0.0}, "lowest_empty_state_shares": {"O": 0.4, "Si": 0.0, "Hf": 0.6, "Li": 0.0, "Dy": 0.0}, "threshold_shift_V": 0.079, "largest_force_left_eV_per_angstrom": 0.117, "dopants": {"Dy": {"effective_coordination_number": 5.11, "oxygen_bond_angstrom": 2.232, "share_of_its_oxygens_on_Si": 0.65, "share_of_its_oxygens_on_Hf": 0.55}, "Li": {"effective_coordination_number": 3.16, "oxygen_bond_angstrom": 1.958, "share_of_its_oxygens_on_Si": 0.5, "share_of_its_oxygens_on_Hf": 0.58}}, "Si_O_Si_bridges": 41, "oxygens_on_one_Si": 14, "O_O_bonds": 0}, "structure_from_the_learned_potentials": {"cell_angstrom": [10.5, 10.5, 28.0], "elements": "O O O O Si O O Si O O O Si O O Si O O Si O O O O O O O O O O Si O Si O Si O O Si O Si O O O O Si O Si O O Si O O Si Si Si O O Si O O O O O Si Si O Si Si O Si Si Si O O O O O O O O O O Hf Hf Hf Hf Hf O Hf O O Hf Hf O O O O O O O O Hf O O O Hf Hf O Hf O O Hf Hf O Hf O O Hf O O O O O O Hf O O Hf Hf Hf O O Hf Hf Hf O Hf O O O O O O O O O Li Dy Li Dy Dy Dy O O O Li O O O Li O O", "tags": "0100001010110000100011001011011001110111011010101010100011111110001101102121212122212111221212222211221212211112222121111221121121112222111112211111111111111111", "positions_angstrom": [[1.927, 1.31, 7.587], [5.631, 4.613, 15.301], [3.949, 4.829, 5.816], [0.362, 1.265, 5.466], [1.901, 1.433, 5.954], [4.692, 8.739, 5.332], [7.39, 4.612, 13.389], [2.369, 4.428, 5.946], [9.214, 2.081, 10.86], [0.579, 6.617, 7.39], [0.894, 7.211, 13.491], [6.16, 3.751, 13.965], [9.398, 4.539, 7.167], [5.057, 4.369, 8.017], [8.849, 8.543, 6.012], [2.846, 0.21, 5.44], [2.784, 8.763, 14.349], [0.757, 1.27, 8.704], [10.086, 7.746, 5.29], [2.122, 8.178, 5.811], [10.158, 8.324, 9.956], [8.166, 6.556, 11.917], [7.41, 8.107, 5.379], [7.438, 3.297, 8.392], [5.317, 3.326, 10.317], [5.612, 6.641, 6.626], [4.58, 7.98, 9.468], [3.227, 7.556, 11.954], [5.364, 5.053, 6.586], [9.53, 10.172, 11.689], [4.28, 2.999, 11.588], [6.166, 9.104, 7.45], [8.04, 3.655, 6.915], [2.765, 3.422, 11.347], [0.191, 5.187, 9.5], [8.702, 8.632, 9.144], [9.86, 1.13, 7.899], [5.907, 8.864, 13.732], [4.459, 1.377, 11.729], [1.242, 9.173, 12.055], [2.357, 2.89, 5.392], [8.4, 10.209, 9.45], [7.026, 6.554, 10.744], [6.804, 4.389, 6.105], [0.309, 9.579, 10.81], [1.598, 4.3, 7.402], [5.194, 9.497, 12.382], [5.981, 8.136, 6.142], [7.016, 0.681, 11.486], [1.528, 5.65, 5.191], [5.46, 0.195, 11.288], [9.491, 1.085, 6.312], [6.203, 4.03, 9.178], [8.904, 10.156, 5.86], [3.611, 9.394, 7.638], [0.962, 7.053, 5.873], [4.929, 3.727, 12.911], [0.993, 0.04, 9.753], [7.492, 7.818, 9.831], [0.999, 2.637, 9.413], [7.054, 5.271, 9.775], [8.483, 0.688, 10.795], [4.051, 6.968, 10.643], [8.875, 8.168, 7.586], [4.966, 9.235, 8.529], [0.256, 5.11, 7.905], [3.054, 5.96, 9.945], [8.673, 5.525, 13.118], [3.306, 9.262, 6.038], [2.163, 8.133, 13.01], [5.268, 10.369, 9.684], [8.444, 2.309, 6.092], [2.5, 6.579, 22.747], [4.254, 5.319, 17.239], [2.496, 1.329, 22.75], [2.472, 2.468, 18.14], [5.998, 9.019, 22.805], [9.42, 5.469, 19.12], [4.245, 1.369, 20.795], [5.549, 7.337, 14.128], [9.499, 5.208, 21.275], [4.249, 2.622, 22.379], [0.75, 7.871, 22.377], [9.404, 4.263, 17.378], [7.747, 7.872, 22.377], [4.463, 7.819, 16.689], [0.792, 6.775, 18.638], [9.386, 0.171, 19.018], [7.748, 1.372, 20.794], [0.749, 2.621, 22.378], [0.871, 1.307, 18.656], [2.499, 9.019, 22.809], [0.406, 7.756, 16.472], [0.75, 4.093, 20.989], [0.744, 1.37, 20.793], [2.499, 3.77, 22.807], [9.497, 6.576, 22.747], [7.746, 6.621, 20.792], [7.7, 8.218, 16.966], [4.326, 6.271, 15.346], [5.997, 6.578, 22.747], [9.499, 3.767, 22.8], [4.203, 0.02, 17.175], [2.501, 10.458, 21.28], [9.524, 9.368, 17.155], [5.998, 1.329, 22.75], [5.998, 5.208, 21.276], [7.72, 3.034, 17.234], [7.724, 5.596, 17.12], [7.762, 6.939, 18.685], [4.082, 1.339, 18.668], [7.748, 9.344, 20.989], [5.998, 10.458, 21.28], [9.499, 9.016, 22.8], [5.999, 3.77, 22.804], [7.773, 1.505, 18.609], [4.246, 6.619, 20.79], [5.912, 7.979, 18.804], [2.487, 0.153, 19.266], [5.588, 2.681, 18.461], [6.069, 5.437, 19.123], [4.248, 4.092, 20.99], [4.248, 7.87, 22.377], [9.92, 4.347, 15.493], [5.817, 9.763, 15.133], [7.749, 2.622, 22.378], [5.941, 9.39, 17.297], [6.081, 4.293, 17.433], [4.248, 9.342, 20.99], [2.512, 5.544, 19.238], [0.529, 5.999, 15.233], [4.138, 6.795, 18.668], [9.5, 10.457, 21.278], [0.752, 9.344, 20.991], [2.499, 5.207, 21.277], [7.748, 4.094, 20.988], [6.087, 0.192, 19.054], [7.682, 0.26, 16.998], [9.838, 2.628, 18.467], [9.576, 7.985, 18.731], [0.796, 5.312, 17.275], [9.499, 1.325, 22.75], [0.748, 6.618, 20.793], [2.454, 7.928, 18.368], [2.463, 4.334, 17.78], [2.496, 9.181, 16.495], [1.316, 6.691, 9.665], [0.397, 3.62, 11.118], [7.613, 0.516, 14.774], [9.553, 8.564, 13.434], [10.018, 4.792, 12.734], [9.488, 9.847, 15.134], [6.646, 2.32, 14.424], [7.632, 6.824, 15.62], [5.514, 6.576, 11.313], [8.991, 6.594, 14.357], [2.505, 5.756, 15.016], [2.797, 4.153, 9.413], [0.775, 10.492, 17.143], [7.486, 9.129, 13.43]]}, "structure_after_r2SCAN": {"cell_angstrom": [10.5, 10.5, 28.0], "elements": "O O O O Si O O Si O O O Si O O Si O O Si O O O O O O O O O O Si O Si O Si O O Si O Si O O O O Si O Si O O Si O O Si Si Si O O Si O O O O O Si Si O Si Si O Si Si Si O O O O O O O O O O Hf Hf Hf Hf Hf O Hf O O Hf Hf O O O O O O O O Hf O O O Hf Hf O Hf O O Hf Hf O Hf O O Hf O O O O O O Hf O O Hf Hf Hf O O Hf Hf Hf O Hf O O O O O O O O O Li Dy Li Dy Dy Dy O O O Li O O O Li O O", "tags": "0100001010110000100011001011011001110111011010101010100011111110001101102121212122212111221212222211221212211112222121111221121121112222111112211111111111111111", "positions_angstrom": [[1.927, 1.31, 7.587], [5.512, 4.636, 15.025], [3.949, 4.829, 5.816], [0.362, 1.265, 5.466], [1.901, 1.433, 5.954], [4.692, 8.739, 5.332], [7.303, 4.397, 13.09], [2.369, 4.428, 5.946], [9.118, 2.098, 10.833], [0.579, 6.617, 7.39], [0.697, 7.079, 13.24], [6.017, 3.68, 13.77], [9.398, 4.539, 7.167], [5.057, 4.369, 8.017], [8.849, 8.543, 6.012], [2.846, 0.21, 5.44], [2.789, 8.251, 14.222], [0.757, 1.27, 8.704], [10.086, 7.746, 5.29], [2.122, 8.178, 5.811], [10.096, 8.371, 9.98], [8.134, 6.478, 11.819], [7.41, 8.107, 5.379], [7.438, 3.297, 8.392], [5.303, 3.227, 10.252], [5.612, 6.641, 6.626], [4.583, 7.972, 9.434], [3.007, 7.4, 11.69], [5.364, 5.053, 6.586], [9.475, 10.211, 11.68], [4.186, 2.949, 11.454], [6.166, 9.104, 7.45], [8.04, 3.655, 6.915], [2.676, 3.364, 11.184], [0.206, 5.206, 9.505], [8.66, 8.651, 9.133], [9.86, 1.13, 7.899], [5.734, 8.703, 13.505], [4.361, 1.339, 11.673], [1.207, 9.183, 12.065], [2.357, 2.89, 5.392], [8.319, 10.222, 9.435], [6.973, 6.538, 10.676], [6.804, 4.389, 6.105], [0.271, 9.617, 10.829], [1.598, 4.3, 7.402], [5.0, 9.412, 12.202], [5.981, 8.136, 6.142], [6.939, 0.648, 11.511], [1.528, 5.65, 5.191], [5.375, 0.173, 11.23], [9.491, 1.085, 6.312], [6.18, 3.994, 9.153], [8.904, 10.156, 5.86], [3.611, 9.394, 7.638], [0.962, 7.053, 5.873], [4.761, 3.738, 12.755], [0.989, 0.076, 9.789], [7.449, 7.818, 9.797], [0.921, 2.68, 9.333], [7.0, 5.258, 9.724], [8.405, 0.694, 10.781], [4.031, 6.877, 10.499], [8.875, 8.168, 7.586], [4.966, 9.235, 8.529], [0.256, 5.11, 7.905], [3.157, 5.828, 9.716], [8.546, 5.388, 13.006], [3.306, 9.262, 6.038], [2.017, 7.931, 12.842], [5.249, 10.406, 9.623], [8.444, 2.309, 6.092], [2.247, 6.379, 22.42], [3.984, 5.165, 16.887], [2.243, 1.13, 22.423], [2.198, 2.28, 17.814], [5.745, 8.819, 22.478], [9.196, 5.276, 18.817], [3.992, 1.169, 20.468], [5.441, 7.177, 13.924], [9.246, 5.008, 20.948], [3.995, 2.423, 22.052], [0.496, 7.671, 22.05], [9.143, 4.063, 17.092], [7.494, 7.672, 22.05], [4.228, 7.663, 16.453], [0.55, 6.572, 18.314], [9.142, -0.037, 18.705], [7.494, 1.172, 20.468], [0.495, 2.421, 22.051], [0.625, 1.123, 18.336], [2.246, 8.82, 22.482], [0.23, 7.57, 16.196], [0.497, 3.893, 20.662], [0.491, 1.171, 20.466], [2.246, 3.571, 22.48], [9.244, 6.376, 22.42], [7.492, 6.422, 20.465], [7.452, 8.049, 16.674], [4.029, 6.199, 15.037], [5.743, 6.378, 22.42], [9.245, 3.567, 22.473], [3.964, -0.149, 16.856], [2.248, 10.258, 20.953], [9.29, 9.175, 16.859], [5.745, 1.13, 22.423], [5.745, 5.008, 20.949], [7.45, 2.869, 16.988], [7.498, 5.42, 16.834], [7.524, 6.762, 18.375], [3.818, 1.169, 18.341], [7.495, 9.145, 20.662], [5.745, 10.258, 20.952], [9.246, 8.816, 22.474], [5.746, 3.57, 22.477], [7.548, 1.316, 18.297], [3.993, 6.42, 20.463], [5.685, 7.803, 18.529], [2.228, -0.052, 18.925], [5.26, 2.525, 18.091], [5.794, 5.252, 18.8], [3.995, 3.893, 20.663], [3.995, 7.67, 22.05], [9.676, 4.07, 15.219], [5.635, 9.623, 14.871], [7.496, 2.423, 22.051], [5.707, 9.225, 17.026], [5.822, 4.14, 17.109], [3.995, 9.143, 20.664], [2.269, 5.336, 18.907], [0.316, 5.723, 14.923], [3.91, 6.594, 18.362], [9.247, 10.258, 20.95], [0.499, 9.144, 20.664], [2.246, 5.008, 20.95], [7.495, 3.894, 20.661], [5.84, 0.024, 18.739], [7.453, 0.096, 16.686], [9.567, 2.415, 18.166], [9.336, 7.786, 18.421], [0.548, 5.108, 16.952], [9.246, 1.126, 22.423], [0.494, 6.419, 20.466], [2.218, 7.742, 18.118], [2.232, 4.148, 17.419], [2.252, 8.995, 16.315], [1.426, 6.63, 9.662], [0.351, 3.595, 11.083], [7.402, 0.386, 14.473], [9.344, 8.375, 13.205], [9.984, 4.769, 12.728], [9.247, 9.68, 14.86], [6.391, 2.236, 14.29], [7.26, 6.664, 15.335], [5.464, 6.556, 11.257], [8.778, 6.444, 14.252], [2.274, 5.458, 14.667], [2.679, 4.054, 9.27], [0.52, 10.322, 16.82], [7.292, 8.96, 13.14]]}, "notes_on_the_results": {"known_limit": "Where our DFT code holds a lanthanide's 4f shell in the core, it uses pslibrary's PAW files with an added f projector. That projector was set by agreement with VASP, so a repeat in VASP isn't wholly independent. "}, "run_times": ["melt and quench of 2 cells with the learned potential PET-MAD, 64 runs (160 atoms): 2,082 to 7,195 s each on 4 vCPUs (AMD EPYC, Intel Xeon).", "r²SCAN relaxation in our DFT code, 128 runs (160 atoms): 103 to 866 s each on 16 vCPUs (AMD EPYC, Intel Xeon).", "HSE06 single point in our DFT code, 4 runs (160 atoms): 633 to 886 s each on 16 vCPUs (AMD EPYC, Intel Xeon)."]}